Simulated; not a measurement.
{"film": "amorphous In₂O₃", "defect": "one added H", "method": "Plane-wave PAW DFT in VASP 6.6.1, with the potentials In_d, Ga_d_GW, Zn, O and H, at 450 eV, in a periodic amorphous cell of about 72 metal atoms, made self-consistent at the one k-point (¼, ¼, ¼). Each run begins with a rough one in PBEsol, which in a charged cell gives a BRMIX warning, as it starts from neutral atoms. Every run is a single point at a structure that r²SCAN relaxed in our DFT code, in a cell that a learned potential had quenched. A defect's structure is a minimum from a search about one site. It needn't be the lowest there, nor its charge the stable one. The cell has one defect for about 100 O, and a uniform background cancels any charge. Its O are matched to the perfect film's by the least movement, which also names any vacant site, and a distance from the defect is from the nearest of that site and its H. r²SCAN and LAK are meta-GGAs, and HSE06 is a screened hybrid. A quadrupole coupling, as NMR sees it, is C_Q = eQV_zz/h, where V_zz is the largest principal value in size of the electric field gradient at the nucleus, with the atoms at rest and no spin. η is that tensor's asymmetry, from 0 to 1, and near 1 the sign of C_Q means little. Q is 2.85783 for ²H, −25.58 for ¹⁷O, 772 for ¹¹⁵In, 107 for ⁷¹Ga and 122 for ⁶⁷Zn, in mb (Pyykkö, Mol. Phys. 116, 1328, 2018), the last good to 8%. The cores are frozen, so their polarisation is left out. The atoms described are any H, any hydroxyl's O, the nearest metal to any H on metal and, where electrons are trapped, the nearby metal or pair of metals whose spheres gain most s electrons in r²SCAN. Beside an H, those must also match the metals that hold the electrons in our DFT code. If that leaves no O or no metal, the most changed one is added, which is that within 4 Å whose 1s level the defect moves most, up or down. In, Ga and Zn count as bonded to O within 2.65, 2.35 and 2.5 Å, and to H within 2.45, 2.2 and 2.25, and H to O within 1.3.", "film's_making": "The film is modelled by 7 cubic, periodic and stoichiometric cells of 180 atoms, with no surface and no hydrogen of their own. A learned potential cooled each from a melt, at 30 K/ps from 1,900 to 700 K, at no pressure. Most compositions were cooled more slowly, but those like this one then tend to crystallise. 5 more of this film's cells were dropped for beginning to crystallise. r²SCAN relaxed the cells to zero pressure, though a cube keeps a shear stress of about 1 GPa, and aged them: it put a vacancy (neutral, and +2) or a proton at each O, or a hydride beside each metal atom, relaxed, undid that and relaxed again, and kept any form that was over 0.04 eV lower with no O–O or metal–metal bond. A wider search can still find lower ones. A sputtered or ALD film isn't made so, and its structure may differ.", "known_errors": "Against PySCF's r²SCAN with all electrons in 11 small molecules, the gradients at In, Ga and Zn were on average 10 to 12% too small with the usual potentials, and 2 to 4% with semicore ones, which free the next s and p shells. With either they were about 4% too small at O, and 3% too large at H. In four cells of amorphous InGaZnO₄, semicore potentials raised In's by 10%, Ga's by 9% and Zn's by 4%. No value here is corrected for that. In five defects' cells with the usual potentials, a cutoff of 600 eV or four k-points moved an element's in r²SCAN by under 1% on average. No larger cell was tried, and no second code has repeated a film.", "lab_check": "Against seven measured couplings of Zn, Ga and O in crystalline oxides and hydroxides, r²SCAN's median miss was 20%, which misses our bar of 15%, LAK's 20% and HSE06's 18%. r²SCAN's were 20 to 26% too small at three Ga, 43% at the one Zn, and up to 17% too large at three O. With semicore potentials, which we tried afterwards, its median miss was 18%. We found none at In or H, or in a film.", "series": "Quadrupole couplings: added H atoms in amorphous In₂O₃", "cell": {"name": "cell 4, site 104", "atoms_with_no_defect": "In72 O108", "side_Å": 13.44, "film's_density_g/cm³": 6.77}, "charge": "+1", "hydrogen_is": "a hydroxyl", "atoms_within_4_Å_of_the_defect_or_described_below,_by_their_numbers_in_this_cell,_xyz_in_Å": "H 180: 0.00 0.00 0.00; O 147: 0.91 -0.29 0.24; O 159: -1.61 0.59 -0.82; In 25: 1.17 -1.32 2.27; In 63: 2.15 -1.59 -1.08; In 53: 2.64 1.17 0.58; O 88: -2.21 -1.66 1.04; O 104: -0.40 -0.08 2.97; In 34: -0.72 1.72 -2.43; In 10: -2.65 -1.19 -1.06; In 66: -2.35 2.17 0.40; O 139: -0.79 3.18 -0.79; O 163: 1.64 2.64 1.65; O 119: 2.26 2.52 -1.17; O 86: 3.46 0.01 -0.96; In 48: 0.31 1.92 3.08; O 90: 2.62 -2.42 0.91; O 173: 1.91 -0.80 -3.12; O 145: -1.44 2.66 2.20; O 82: 0.17 -3.13 2.09; O 103: 2.97 -0.17 2.41; In 42: -2.56 -0.46 2.83; O 112: 1.16 -3.42 -1.34; O 76: -1.45 0.03 -3.58", "nuclei": [{"nucleus": "²H of atom 180", "is": "a hydroxyl's H", "neighbours_(and_how_many_O_each_metal_has)": "nearest O at 0.986 and 1.91 Å; its O has In at 2.23 Å (6 O), In at 2.28 Å (6 O), In at 2.29 Å (6 O)", "C_Q_MHz": {"r²SCAN": 0.233, "LAK": 0.232, "HSE06": 0.233}, "η": {"r²SCAN": 0.02, "LAK": 0.02, "HSE06": 0.02}}, {"nucleus": "¹⁷O of atom 147", "is": "a hydroxyl's O", "neighbours_(and_how_many_O_each_metal_has)": "In at 2.23 Å (6 O), In at 2.28 Å (6 O), In at 2.29 Å (6 O); H at 0.986 Å", "from_the_defect_Å": 0.99, "in_the_perfect_film": "In at 2.12 Å (6 O), In at 2.12 Å (6 O), In at 2.13 Å (6 O)", "moved_from_there_Å": 0.16, "in_the_perfect_film_in_r²SCAN": {"C_Q_MHz": 2.62, "η": 0.44}, "C_Q_MHz": {"r²SCAN": -5.37, "LAK": -5.51, "HSE06": -5.44}, "η": {"r²SCAN": 0.26, "LAK": 0.25, "HSE06": 0.26}}, {"nucleus": "¹¹⁵In of atom 10", "is": "the most changed metal within 4 Å", "neighbours": "O at 2.08, 2.09, 2.12, 2.20 and 2.46 Å; nearest metal In at 3.26 Å", "from_the_defect_Å": 3.09, "in_the_perfect_film": "O at 2.05, 2.09, 2.13, 2.19 and 2.44 Å; nearest metal In at 3.25 Å", "moved_from_there_Å": 0.07, "in_the_perfect_film_in_r²SCAN": {"C_Q_MHz": 151, "η": 0.14}, "C_Q_MHz": {"r²SCAN": 202, "LAK": 201, "HSE06": 212}, "η": {"r²SCAN": 0.26, "LAK": 0.25, "HSE06": 0.24}}], "other_atoms_within_4_Å": {"columns": "the atom (and its neighbours), its distance from the defect in Å, C_Q in MHz in the perfect film in r²SCAN, the same here in r²SCAN, LAK and HSE06, and η here in r²SCAN", "rows": ["O 159 (In3) 1.91 3.71 3.21 2.94 3.45 0.71", "In 25 (6 O) 2.87 164 231 230 242 0.50", "In 63 (6 O) 2.88 182 -201 -201 -210 0.85", "In 53 (6 O) 2.94 235 -247 -246 -258 0.19", "O 88 (In3) 2.96 6.00 5.86 5.45 6.15 0.54", "O 104 (In4) 3.00 2.60 3.09 2.85 3.24 0.32", "In 34 (5 O) 3.06 250 -172 -169 -183 0.88", "In 66 (5 O) 3.23 152 -118 -115 -124 0.73", "O 139 (In4) 3.37 2.62 2.38 2.28 2.46 0.95", "O 163 (In4) 3.52 -2.18 -1.93 -1.80 -2.06 0.88", "O 119 (In4) 3.58 -1.96 -1.98 -1.78 -2.16 0.56", "O 86 (In4) 3.59 2.05 2.01 1.87 2.12 0.36", "In 48 (5 O) 3.64 69 104 102 108 0.52", "O 90 (In4) 3.68 -3.15 -2.87 -2.65 -3.02 0.47", "O 173 (In4) 3.74 -2.74 2.57 2.40 2.74 0.86", "O 145 (In3) 3.75 6.11 5.94 5.58 6.19 0.26", "O 82 (In4) 3.77 0.89 1.09 0.98 1.17 0.50", "O 103 (In4) 3.82 -2.10 -2.22 -2.13 -2.35 0.88", "In 42 (6 O) 3.84 190 208 205 221 0.70", "O 112 (In4) 3.85 1.88 2.11 1.85 2.32 0.33", "O 76 (In3) 3.87 4.81 4.67 4.38 -4.90 0.98"]}, "run_times": ["r²SCAN ground state, with core levels and field gradients, in VASP, 2 runs (180 to 181 atoms): 618 to 721 s each on 16 vCPUs (AMD EPYC).", "LAK ground state, with core levels and field gradients, in VASP (181 atoms): 918 s on 16 vCPUs (AMD EPYC).", "HSE06 ground state, with core levels and field gradients, in VASP (181 atoms): 2,701 s on 16 vCPUs (AMD EPYC)."]}